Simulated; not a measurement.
{"formula": "CsMgAlF6", "space_group": "Imma", "property": "refractive index and optical absorption", "method": {"name": "r²SCAN by independent particles, moved to HSE06's gap, without excitons, local fields, phonons or spin–orbit coupling", "program": "dft", "known_error": "In our tests on 54 crystals with direct gaps over 1.2 eV, it missed the refractive index measured below the gap by 3% on average, while Abbe numbers were about a quarter too high, and absorption near the edge was often only half the measured."}, "notes": ["The onsets rest on HSE06's gap, which is too narrow in such halides, and leave out excitons, which lower a real edge and so take back part of that error. In our tests on five, that gap lay from 1.5 eV under the measured edge of absorption to 0.3 above it.", "The remaining notes are on the crystal's structure and ground state.", "The gap of a halide in r²SCAN is typically 25 to 35% too narrow, by our tests."], "structure": {"cell": {"a": 7.031, "b": 7.194, "c": 10.046}, "sites": [["Cs", "4e", 0, 0.25, 0.6246], ["Mg", "4a", 0, 0, 0], ["Al", "4c", 0.25, 0.25, 0.25], ["F", "4e", 0, 0.25, 0.3026], ["F", "4e", 0, 0.25, 0.9242], ["F", "16j", 0.2027, 0.0731, 0.1289]], "relaxed_in": "r²SCAN", "starting_structure": "a calculated one from the Materials Project"}, "values": {"refractive_index_at_long_wavelengths": 1.43, "electronic_permittivity": 2.04, "refractive_index_at_589_nm": 1.43, "birefringence_at_long_wavelengths": 0.003, "birefringence_at_589_nm": 0.003, "abbe_number": 110, "onset_of_direct_absorption_at_1_per_μm_eV": 9.59, "onset_above_band_gap_eV": 0.25, "onset_of_direct_absorption_at_10_per_μm_eV": 10.59, "direct_absorption_at_589_nm_per_μm": 0, "efficiency_of_an_ideal_solar_cell_0.5_μm_thick_by_direct_absorption_percent": 0.0}, "ground_state": {"method": "r²SCAN", "program": "dft", "energy_above_hull_meV_per_atom": 0, "magnetic_order": "none"}, "notes_on_the_results": {"notes": ["Every transition is moved up by 1.28 eV, which makes the least direct gap 9.50 eV, as in HSE06. The band gap in HSE06 is 9.34 eV, and without phonons nothing is absorbed between the two.", "The transition across r²SCAN's least direct gap, at Γ, is allowed: its Kane energy 2|p|²/m is 1.13 eV, as a mean over polarisations (3.4 along a, 0.00 along b and 0.00 along c). That is summed over the 2 transitions within about 0.03 eV of the lowest. Another strong transition lies only 0.08 eV higher, and isn't counted.", "Some polarisation reaches 1 per μm at 9.54 eV, and at 9.80 eV all of them do, a spread of 0.26 eV. By axis, it is first reached at 9.54 eV along a, 9.80 eV along b and 9.59 eV along c.", "Up to 17 eV, the mean ε₂, smoothed by 0.1 eV, has peaks of 1.5 at 12.7 eV and 5.3 at 15.5 eV."]}, "run_times": {"this_property": ["HSE06 single point with band energies (18 atoms, 3×3×3 k-mesh, bands at 6 k-points): 9 s on 16 vCPUs (AMD EPYC).", "r²SCAN single point with independent-particle optics (18 atoms, 4×4×4 k-mesh, 130 bands, k·p interpolation between the k-points): 87 s on 4 vCPUs (Intel Xeon).", "r²SCAN single point with independent-particle optics (18 atoms, 4×4×4 k-mesh, 1 k-point for the optics, 44 empty bands): 20 s on 4 vCPUs (Intel Xeon).", "Together these used 9.5 vCPU-minutes."]}}